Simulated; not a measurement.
{"formula": "Sr4Al6O12(SO4)", "space_group": "I-43m", "property": "elastic stiffness", "method": {"name": "r²SCAN, from the stresses under strains of about 1% with the atoms relaxed, at 0 K", "program": "dft", "known_error": "In our tests of r²SCAN on semiconductors and insulators without moments, the bulk modulus was typically 6% from the measured one (167 crystals), and the shear modulus 4%, mostly too high (57)."}, "notes": ["The constants are the independent ones, in Voigt's notation.", "The first three moduli are a polycrystal's, as Hill's means of Reuss's and Voigt's bounds, and they give the sound speeds and the Debye temperature. The hydrostatic bulk modulus is a single crystal's, in the limit of zero pressure. The minimum conductivity is Cahill's estimate of what vibrations alone would carry in the same solid fully disordered, at high temperature, and isn't the crystal's.", "An elastically stable crystal can still have unstable vibrations.", "The remaining notes are on the crystal's structure and ground state.", "The gap in r²SCAN is typically 20 to 30% too narrow, by our tests."], "caution": "The crystal's structure or ground state is in some doubt; see the notes after the results.", "values": {"bulk_modulus_GPa": 91.2, "shear_modulus_GPa": 44.8, "young_modulus_GPa": 115, "poisson_ratio": 0.29, "elastically_stable": true, "elastic_constants_GPa": {"C11": 132, "C12": 70.9, "C44": 58.0}, "density_g_per_cm3": 3.11, "hydrostatic_bulk_modulus_GPa": 91.2, "bulk_modulus_bounds_GPa": [91.2, 91.2], "shear_modulus_bounds_GPa": [42.6, 47.0], "universal_anisotropy_index": 0.52, "bulk_over_shear_modulus": 2.04, "young_moduli_along_x_y_z_GPa": [82.1, 82.1, 82.1], "linear_compressibilities_along_x_y_z_per_TPa": [3.66, 3.66, 3.66], "longitudinal_sound_speed_km_per_s": 6.97, "transverse_sound_speed_km_per_s": 3.8, "mean_sound_speed_km_per_s": 4.23, "debye_temperature_K": 502, "minimum_lattice_thermal_conductivity_W_per_m_K": 1.3}, "structure": {"cell": {"a": 9.494}, "sites": [["Sr", "8c", 0.2374, 0.2374, 0.2374], ["Al", "12d", 0.25, 0.5, 0], ["S", "2a", 0, 0, 0], ["O", "8c", 0.0899, 0.0899, 0.0899], ["O", "24g", 0.1588, 0.1588, 0.4902]], "relaxed_in": "r²SCAN", "starting_structure": "a calculated one from the Open Quantum Materials Database"}, "ground_state": {"method": "r²SCAN", "program": "dft", "energy_above_hull_meV_per_atom": 9, "magnetic_order": "none"}, "notes_on_the_results": {"notes": ["The remaining notes are on the crystal's structure and ground state.", "The crystal lies 9 meV per atom above another structure of this formula, in space group Aem2."]}, "run_times": {"this_property": ["r²SCAN relaxation in a fixed cell for the elastic constants, 3 runs (27 atoms, 4×4×4 k-mesh): from 15 s (4 steps) to 32 s (5 steps) on 16 vCPUs (AMD EPYC), summing to 78 s."]}}